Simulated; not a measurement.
{"formula": "MgCdS2", "space_group": "I4_1/amd", "property": "band gap", "method": {"name": "HSE06, without phonons or spin–orbit coupling, but for the values that name the coupling", "program": "dft", "known_error": "In our tests on 150 semiconductors to which it gave 1 to 4 eV, HSE06 missed the measured gap by 0.3 eV on average, and was up to about 1 eV too narrow in ionic ones."}, "notes": ["HSE06's band edges were sought on its k-mesh, at points where the ground state's bands lie at or near their edges, and where its own levels pointed to a narrower gap. So a place that symmetry doesn't fix is usually taken from those bands, and is only rough.", "Coordinates of k are in the reciprocal axes of the conventional cell."], "caution": "The crystal's structure or ground state is in some doubt; see the notes after the results.", "values": {"band_gap_eV": 1.84, "gap_type": "indirect", "valence_top_at": "near k = (0.48, 0.48, 0.36)", "conduction_bottom_at": "Γ", "least_direct_gap_eV": 2.57, "least_direct_gap_at": "Γ", "band_gap_with_spin_orbit_eV": 1.83}, "structure": {"origin_choice": 2, "cell": {"a": 5.338, "c": 10.713}, "sites": [["Mg", "4a", 0, 0.75, 0.125], ["Cd", "4b", 0, 0.25, 0.375], ["S", "8e", 0, 0.25, 0.1173]], "relaxed_in": "r²SCAN", "starting_structure": "a calculated one from the Alexandria database"}, "ground_state": {"method": "r²SCAN", "program": "dft", "energy_above_hull_meV_per_atom": 61, "band_gap_eV": 1.39, "magnetic_order": "none"}, "notes_on_the_results": {"notes": ["The gap with spin–orbit coupling is HSE06's, less the 0.01 eV that the coupling takes from the gap in r²SCAN on this structure.", "The remaining notes are on the crystal's structure and ground state.", "Another structure of this formula, one built by analogy in space group P-4m2, lies 43 meV per atom below the crystal."]}, "run_times": {"this_property": ["HSE06 single point with band energies (8 atoms, 5×5×5 k-mesh, bands at 6 k-points): 21 s on 16 vCPUs (AMD EPYC).", "r²SCAN+SOC single point with band energies (8 atoms, 75 k-points, with a search for the band edges over many further k-points): 6 s on 16 vCPUs (AMD EPYC).", "Together these used 7.2 vCPU-minutes.", "Of these, the runs added for a study of the band edges with spin–orbit coupling (methods run: r²SCAN+SOC) used 96 vCPU-seconds.", "A calculation may also rest on runs that weren't added for it."]}}